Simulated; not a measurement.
{"formula": "Y3Ga5O12", "space_group": "Ia-3d", "property": "point defect", "of": {"defect": "interstitial O"}, "method": {"name": "HSE06 supercell at one k-point, with the atoms held where r²SCAN left them after a search in PBEsol, and corrected for its size", "program": "VASP 6.6.1, with our DFT code for the band gap and the permittivities, and pydefect 0.10.1 for the correction", "known_error": "This sort of defect wasn't checked systematically, but donors' levels deeper than 0.1 eV were 0.3 eV from measured ones on average, and anion vacancies' 0.5 eV."}, "notes": ["Each charge's spin was chosen in PBEsol, at a k-point that splits degenerate levels, so a higher one may be the true one. Only its likeliest places were calculated, so a lower one may have been missed. Only the nearest neighbours are listed, so longer bonds may be left out.", "The remaining notes are on the crystal's structure and ground state.", "The gap in r²SCAN is typically 20 to 30% too narrow, by our tests."], "caution": "Some of these results are doubtful; see the notes after them.", "values": {"host_band_gap_eV": 5.35, "stable_charges": [1, 0, -2], "transition_levels": [{"charges": "+1/0", "above_valence_band_eV": 1.04, "below_conduction_band_eV": 4.3}, {"charges": "0/-2", "above_valence_band_eV": 3.48, "below_conduction_band_eV": 1.87}]}, "structure": {"cell": {"a": 12.282}, "sites": [["Y", "24c", 0.125, 0, 0.25], ["Ga", "16a", 0, 0, 0], ["Ga", "24d", 0.375, 0, 0.25], ["O", "96h", 0.0276, 0.0552, 0.6499]], "relaxed_in": "r²SCAN", "starting_structure": "a measured one from the Crystallography Open Database"}, "ground_state": {"method": "r²SCAN", "program": "our DFT code", "energy_above_hull_meV_per_atom": 0, "magnetic_order": "none"}, "notes_on_the_results": {"notes": ["Charges from +2 to −2 were calculated, in a supercell of 80 atoms whose images lie 10.6 Å apart. There, at one mean-value k-point, away from Γ, VASP relaxed 17 defect structures with PBEsol, and then, with r²SCAN, the best at each charge that the defect held. A relaxation stops, often at its first step in the second functional, once it is predicted to gain under 4 meV more in the first or 8 meV in the second, and that gain is counted. One that runs out of steps may have up to 50 meV left. The size correction (after Kumagai and Oba) uses a static permittivity of 12.5.", "VASP then ran HSE06 on five of the defect's structures and on the perfect cell, with the atoms held. Those are the states that were stable in r²SCAN or might become so, and the hybrid hasn't tested any other charge. The valence-band top is the perfect cell's highest level, moved by r²SCAN's step from its k-point to the true top, and the gap of 5.3 eV is HSE06's by our DFT code.", "As the Fermi level rises through the gap, the defect's charge goes from +1 to 0, then −2. (+1/0) lies 1.04 eV above the valence-band top and 4.30 eV below the conduction-band bottom. (0/−2) lies 3.48 eV above the valence-band top and 1.87 eV below the conduction-band bottom. It takes more than one electron at once (negative U), and there the charge −1 lies 0.19 eV higher.", "Counting from the valence-band top, the study from r²SCAN's energies, in the same gap, has (+2/+1) at 0.30 eV; (+1/0) at 1.21 eV; (0/−2) at 3.40 eV.", "At a charge of −2, it has 3 Ga at 1.88 to 2.00 Å, 1 Y at 2.22 Å and 1 O at 2.27 Å. At a charge of 0, it has 1 O at 1.52 Å. At a charge of +1, with one unpaired electron and 86% of the atoms' spin on three O, it has 1 O at 1.42 Å.", "At a charge of +2, HSE06 leaves a force of 1.9 eV/Å, net of any in the perfect cell, on an atom of a localised state that misses being stable by 0.35 eV, so that state might gain up to some tenths of an eV by relaxing.", "HSE06 often makes so wide a gap too narrow, by a few tenths of an eV or, in the widest, by over 2 eV, so levels may lie further from one edge or both than is given, and one just inside the true gap may be missed."]}, "run_times": {"this_property": ["Our DFT code, r²SCAN single point (80 atoms, 3×3×3 k-mesh): 10 s on 16 vCPUs (AMD EPYC).", "Our DFT code, HSE06 single point (80 atoms, 2×2×2 k-mesh): 2.6 min on 32 vCPUs (AMD EPYC).", "Our DFT code, r²SCAN single point with band energies (80 atoms, 3×3×3 k-mesh, bands at 4 k-points): 16 s on 16 vCPUs (AMD EPYC).", "Our DFT code, r²SCAN DFPT Γ-point phonons, permittivity and Born charges with their ground state (80 atoms, 3×3×3 k-mesh, further k-points of its own for the field's response): 7.0 min on 16 vCPUs (AMD EPYC).", "pydefect, finite-size charge corrections, 19 runs: 2 to 4 s each on 4 vCPUs, summing to 46 s.", "Its runs, timed or not, include those on the perfect crystal, and the semilocal search for the defect's structures."]}}